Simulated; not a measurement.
{"formula": "Ba5Cd2Sb4O2", "space_group": "C2/m", "property": "Bader charges", "method": {"name": "r²SCAN+rVV10, with Bader's analysis of the density", "program": "our DFT code", "known_error": "In our tests on over 100 crystals, our DFT code's and VASP's mean charges of an element differed by 0.01 e in the median, and by about 0.3 e at most, in perchlorates, where our DFT code's match a calculation with all the electrons."}, "notes": ["Sites are numbered by element in the order of the structure's list, and are given only where an element's atoms differ by 0.05 e or more.", "A Bader charge is not an oxidation state: in a salt it's usually smaller, and in an alloy it also counts how the atoms share the space.", "Our own script averages the atoms' charges, and gives any maximum of the density on a bond between two like atoms of a non-metal or metalloid to those atoms.", "The values leave out spin–orbit coupling."], "caution": "The crystal's structure or ground state is in some doubt; see the notes after the results.", "structure": {"cell": {"a": 17.197, "b": 4.945, "c": 12.218, "beta": 132.47}, "sites": [["Ba", "2a", 0, 0, 0], ["Ba", "4i", 0.0268, 0, 0.7043], ["Ba", "4i", 0.3021, 0, 0.6507], ["Cd", "4i", 0.2612, 0, 0.1239], ["Sb", "4i", 0.3649, 0, 0.0097], ["Sb", "4i", 0.3926, 0, 0.4348], ["O", "4i", 0.126, 0, 0.3062]], "relaxed_in": "r²SCAN+rVV10", "starting_structure": "a measured one from the Crystallography Open Database"}, "values": {"mean_charges_e": {"Ba": 1.36, "Cd": 0.2, "Sb": -1.07, "O": -1.46}, "charges_of_unlike_sites_e": {"Ba1": 1.32, "Ba2": 1.32, "Ba3": 1.42, "Sb1": -1.18, "Sb2": -0.97}, "mean_basin_volumes_Å3": {"Ba": 27.2, "Cd": 23.6, "Sb": 40.9, "O": 18.2}}, "ground_state": {"method": "r²SCAN+rVV10", "program": "our DFT code", "energy_above_hull_meV_per_atom": 0, "magnetic_order": "none"}, "notes_on_the_results": {"notes": ["The remaining notes are on the crystal's structure and ground state.", "In r²SCAN+rVV10, a gap as narrow as this crystal's is often half the real one, or less."]}, "run_times": {"this_property": ["Our DFT code, r²SCAN+rVV10 single point with Bader charges (13 atoms, 120 k-points): 18 s on 16 vCPUs (AMD EPYC)."]}}